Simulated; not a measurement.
{"material": "amorphous SiO₂/largely crystalline HfO₂ with an oxide layer of Nb", "family": "dipole layers between amorphous silica and largely crystalline hafnia", "design": {"dopant": "Nb", "codopant": null, "share": 50}, "added_cations_1e14_per_cm2": {"Nb": 7.26}, "method": "Learned potentials made this structure. NEP89 quenched the two films, and PET-MAD relaxed them, and then, with every mass set to 25 u, melted the middle of the stack at 5000 K, held it at 3200 K for 4.5 ps, cooled it to 1400 K in 9 ps and then to 100 K, and relaxed it. r²SCAN at 500 eV (PAW, Γ point, dipole correction) then relaxed it for up to 12 steps, towards 0.12 eV/Å. Atoms tagged 0 stayed where the potentials put them, and those tagged 2 moved as one body. The undoped stacks' and crystalline oxides' values were calculated beforehand in the DFT code, with the same PAW files. A threshold shift is the vacuum step of a blank, which is the same stack with a layer of HfO₂, less this stack's.", "check_against_measurements": "This method missed its check: for six elements, differences between mean shifts were 0.32 V off, where 0.25 was allowed and predicting no change gives 0.44. That supports a large change's direction, and not its size. The other quantities are unchecked. No measured shift was compared for Nb.", "limits": "There is no silicon channel, gate metal or fixed charge, and the layer was put at the interface by hand. The potentials have no explicit long-range electrostatics. PET-MAD's energies favour large dipoles more than r²SCAN's do, so it probably exaggerates differences between layers. The slab's free faces can set its gap. The melt's height is fixed by an assumed volume for each oxide, which the added thickness mostly repeats.", "note": "This is one small glass. Its step scatters from glass to glass by 0.6 to 1.2 V, depending on the layer, so only the mean of many is a prediction. A state's shares are as the DFT code divides it among the atoms, and another division would give other shares.", "zero_of_the_shifts": "The blank only adds HfO₂ to HfO₂, which should shift nothing, yet its vacuum step lies 0.26 ± 0.05 V from that of the stack with no layer, for an unknown cause. So the zero of these shifts is unsure by about that much, and those from the blank were mostly more negative than the measured ones. This layer's mean shift is negative from the blank and positive from the stack with no layer, so the calculation doesn't show which way it moves a threshold.", "threshold_shift_of_all_cells_V": {"mean": -0.194, "standard_error": 0.054, "cells": 128, "mean_from_the_stack_with_no_layer": 0.071}, "r2SCAN": {"vacuum_step_hafnia_less_silica_eV": -0.802, "slab_gap_eV": 2.883, "highest_filled_state_shares": {"O": 0.95, "Si": 0.0, "Hf": 0.05, "Nb": 0.0}, "lowest_empty_state_shares": {"O": 0.33, "Si": 0.0, "Hf": 0.04, "Nb": 0.63}, "threshold_shift_V": -0.549, "largest_force_left_eV_per_angstrom": 0.084, "dopants": {"Nb": {"effective_coordination_number": 4.81, "oxygen_bond_angstrom": 1.926, "share_of_its_oxygens_on_Si": 0.12, "share_of_its_oxygens_on_Hf": 0.66}}, "Si_O_Si_bridges": 45, "oxygens_on_one_Si": 6, "O_O_bonds": 0}, "structure_from_the_learned_potentials": {"cell_angstrom": [10.5, 10.5, 30.0], "elements": "O O O O Si O O Si O Si O Si O O O O O Si Si O O Si Si Si O Si O O O Si O O O Si Si O O O Si O Si O O Si O Si O O Si O O O O O Si O O O O O O Si O Si Si O O O Si O O Si O O Hf O O O O O Hf O Hf Hf O O O Hf Hf O Hf Hf O O Hf Hf O O O O O O O O O Hf O O Hf Hf O O O O O O O Hf O O O Hf Hf Hf O Hf Hf O O O Hf O O O Hf O O O Hf O Hf O Hf O O O Nb Nb O O O O Nb O Nb O O O O O Nb Nb O Nb O O O O O O Nb O", "tags": "1110101011001110101010100111111101010000011100000000000110011100111100011122121222121121222221111111221212212122121121211121112222122112211121221111111111111111111111111111", "positions_angstrom": [[2.212, 6.059, 11.58], [7.866, 7.544, 10.276], [9.469, 2.974, 11.98], [5.884, 2.443, 5.661], [9.834, 1.792, 10.945], [0.564, 1.267, 5.576], [6.818, 2.433, 11.842], [8.22, 1.629, 8.461], [8.958, 5.809, 9.158], [3.539, 5.58, 10.695], [4.979, 0.571, 7.426], [3.121, 4.092, 7.843], [6.222, 10.318, 12.324], [0.724, 9.74, 9.83], [10.487, 5.227, 15.092], [8.508, 2.124, 5.421], [0.834, 8.406, 12.1], [9.2, 8.319, 6.038], [1.548, 8.557, 9.099], [8.0, 7.351, 5.432], [5.653, 0.909, 10.005], [5.835, 0.018, 8.679], [5.72, 9.557, 13.658], [1.862, 1.843, 8.938], [3.276, 1.653, 5.792], [4.388, 7.924, 9.161], [8.529, 1.824, 9.995], [3.187, 4.9, 9.262], [9.962, 6.236, 11.665], [0.877, 6.946, 11.326], [7.742, 4.941, 11.484], [0.96, 7.2, 9.741], [7.012, 6.582, 7.709], [8.636, 6.067, 10.722], [3.934, 6.487, 6.33], [3.095, 8.837, 9.498], [9.583, 1.3, 7.658], [5.411, 6.386, 5.636], [4.66, 1.943, 6.61], [0.157, 7.94, 5.389], [6.974, 6.236, 6.108], [10.008, 0.382, 11.759], [3.082, 1.748, 9.972], [7.953, 3.516, 12.261], [1.915, 0.639, 7.846], [9.534, 1.0, 6.054], [1.792, 3.168, 7.975], [2.84, 7.321, 5.471], [8.152, 7.243, 8.669], [7.395, 0.229, 8.273], [2.162, 9.77, 5.585], [4.149, 7.168, 7.772], [7.429, 4.682, 5.789], [3.195, 5.057, 6.556], [1.643, 8.293, 5.968], [4.366, 1.534, 12.177], [4.522, 6.841, 10.352], [9.048, 9.944, 5.787], [7.467, 2.858, 7.703], [2.104, 0.201, 11.919], [4.284, 4.566, 11.699], [5.829, 1.195, 11.575], [4.41, 3.12, 7.7], [1.981, 0.748, 6.201], [2.871, 1.578, 11.581], [0.61, 2.011, 9.983], [5.628, 8.945, 8.982], [2.274, 2.866, 12.36], [7.337, 3.072, 6.095], [9.196, 7.953, 7.641], [1.437, 8.235, 7.565], [0.776, 9.907, 11.457], [4.266, 3.299, 20.807], [7.964, 4.287, 16.427], [2.224, 0.553, 24.183], [0.472, 6.951, 24.608], [2.567, 3.329, 14.962], [2.228, 9.799, 22.599], [7.481, 3.378, 20.874], [5.725, 9.807, 22.596], [9.223, 0.554, 24.181], [5.725, 7.28, 22.796], [1.944, 9.618, 16.782], [5.724, 0.556, 24.18], [7.104, 9.435, 16.728], [3.969, 9.1, 16.918], [5.724, 2.03, 22.79], [5.859, 10.004, 20.471], [7.475, 8.393, 23.079], [7.475, 4.511, 24.553], [5.724, 5.806, 24.184], [0.476, 3.139, 23.081], [3.976, 4.51, 24.556], [0.381, 0.613, 20.813], [3.994, 7.229, 15.014], [5.856, 4.549, 20.512], [0.639, 8.531, 20.883], [0.284, 3.324, 20.906], [5.972, 6.776, 15.51], [2.067, 0.492, 15.304], [0.474, 4.509, 24.553], [9.225, 7.275, 22.787], [2.596, 1.331, 19.935], [7.478, 6.953, 24.606], [5.921, 8.673, 18.971], [7.475, 3.143, 23.079], [2.224, 7.272, 22.793], [7.475, 0.643, 20.699], [3.973, 8.391, 23.083], [0.625, 2.081, 19.282], [7.475, 9.761, 24.554], [0.473, 9.759, 24.55], [7.451, 5.846, 20.69], [2.224, 2.022, 22.792], [2.385, 6.653, 19.334], [0.263, 5.905, 17.409], [3.972, 6.952, 24.611], [3.928, 7.808, 18.848], [9.226, 2.025, 22.792], [2.257, 9.116, 18.801], [5.194, 0.776, 18.971], [0.615, 7.465, 19.111], [3.974, 3.142, 23.081], [7.66, 7.408, 19.483], [0.432, 8.343, 17.206], [5.416, 0.194, 16.841], [2.224, 5.802, 24.185], [5.724, 4.558, 22.598], [3.974, 1.702, 24.607], [3.976, 9.76, 24.556], [3.957, 2.449, 18.952], [7.473, 1.704, 24.605], [9.222, 9.803, 22.596], [7.833, 3.655, 13.866], [2.098, 10.018, 20.604], [9.225, 4.552, 22.595], [0.474, 1.7, 24.611], [9.598, 6.317, 19.718], [9.164, 4.497, 20.494], [9.129, 8.825, 19.14], [9.224, 5.805, 24.179], [6.744, 1.722, 16.255], [0.475, 8.388, 23.078], [2.227, 4.551, 22.6], [5.554, 3.898, 18.552], [7.404, 8.66, 21.027], [7.464, 7.969, 15.75], [5.702, 5.585, 17.42], [4.084, 6.523, 17.123], [3.968, 8.931, 20.794], [1.219, 0.754, 17.657], [5.284, 4.318, 16.116], [3.637, 3.839, 13.387], [2.161, 3.107, 18.103], [9.814, 4.224, 16.744], [0.137, 2.716, 16.175], [3.927, 1.652, 16.925], [7.366, 6.678, 17.546], [2.019, 7.813, 15.273], [5.21, 3.07, 14.005], [0.387, 6.909, 15.76], [9.115, 10.335, 20.348], [3.542, 5.598, 14.098], [2.092, 2.098, 16.262], [9.369, 1.068, 19.001], [9.756, 3.716, 18.602], [7.076, 8.721, 14.096], [5.291, 0.024, 14.862], [5.322, 6.24, 19.332], [4.563, 8.419, 13.56], [6.633, 3.249, 15.307], [9.269, 7.67, 15.232]]}, "structure_after_r2SCAN": {"cell_angstrom": [10.5, 10.5, 30.0], "elements": "O O O O Si O O Si O Si O Si O O O O O Si Si O O Si Si Si O Si O O O Si O O O Si Si O O O Si O Si O O Si O Si O O Si O O O O O Si O O O O O O Si O Si Si O O O Si O O Si O O Hf O O O O O Hf O Hf Hf O O O Hf Hf O Hf Hf O O Hf Hf O O O O O O O O O Hf O O Hf Hf O O O O O O O Hf O O O Hf Hf Hf O Hf Hf O O O Hf O O O Hf O O O Hf O Hf O Hf O O O Nb Nb O O O O Nb O Nb O O O O O Nb Nb O Nb O O O O O O Nb O", "tags": "1110101011001110101010100111111101010000011100000000000110011100111100011122121222121121222221111111221212212122121121211121112222122112211121221111111111111111111111111111", "positions_angstrom": [[2.251, 6.069, 11.591], [7.895, 7.596, 10.264], [9.497, 3.029, 11.926], [5.884, 2.443, 5.661], [9.845, 1.804, 10.94], [0.564, 1.267, 5.576], [6.851, 2.564, 11.809], [8.22, 1.629, 8.461], [8.975, 5.833, 9.173], [3.565, 5.582, 10.692], [4.979, 0.571, 7.426], [3.121, 4.092, 7.843], [6.316, 10.512, 12.454], [0.77, 9.778, 9.843], [10.843, 5.528, 15.279], [8.508, 2.124, 5.421], [0.938, 8.459, 12.106], [9.2, 8.319, 6.038], [1.574, 8.588, 9.095], [8.0, 7.351, 5.432], [5.669, 0.88, 10.046], [5.835, 0.018, 8.679], [5.946, 9.786, 13.852], [1.862, 1.843, 8.938], [3.276, 1.653, 5.792], [4.398, 7.933, 9.152], [8.532, 1.777, 10.001], [3.191, 4.904, 9.261], [10.002, 6.325, 11.67], [0.939, 6.992, 11.342], [7.781, 5.039, 11.51], [1.007, 7.235, 9.755], [7.012, 6.582, 7.709], [8.678, 6.142, 10.736], [3.934, 6.487, 6.33], [3.122, 8.873, 9.474], [9.583, 1.3, 7.658], [5.411, 6.386, 5.636], [4.66, 1.943, 6.61], [0.157, 7.94, 5.389], [6.974, 6.236, 6.108], [10.07, 0.42, 11.784], [3.073, 1.811, 9.996], [8.009, 3.608, 12.261], [1.915, 0.639, 7.846], [9.534, 1.0, 6.054], [1.792, 3.168, 7.975], [2.84, 7.321, 5.471], [8.152, 7.243, 8.669], [7.395, 0.229, 8.273], [2.162, 9.77, 5.585], [4.149, 7.168, 7.772], [7.429, 4.682, 5.789], [3.195, 5.057, 6.556], [1.643, 8.293, 5.968], [4.426, 1.703, 12.191], [4.529, 6.858, 10.345], [9.048, 9.944, 5.787], [7.467, 2.858, 7.703], [2.17, 0.278, 11.934], [4.35, 4.572, 11.665], [5.882, 1.297, 11.592], [4.41, 3.12, 7.7], [1.981, 0.748, 6.201], [2.908, 1.685, 11.621], [0.603, 2.025, 9.963], [5.644, 8.942, 8.958], [2.339, 2.943, 12.456], [7.337, 3.072, 6.095], [9.196, 7.953, 7.641], [1.437, 8.235, 7.565], [0.852, 9.963, 11.47], [4.644, 3.67, 20.981], [8.275, 4.575, 16.466], [2.609, 0.951, 24.375], [0.857, 7.35, 24.799], [2.788, 3.57, 15.042], [2.613, 10.198, 22.79], [7.85, 3.767, 21.076], [6.11, 10.205, 22.787], [9.608, 0.952, 24.373], [6.11, 7.678, 22.988], [2.321, 9.94, 16.981], [6.109, 0.955, 24.371], [7.421, 9.717, 16.868], [4.315, 9.51, 17.277], [6.109, 2.428, 22.981], [6.251, 10.376, 20.658], [7.861, 8.792, 23.271], [7.86, 4.91, 24.744], [6.109, 6.204, 24.376], [0.861, 3.538, 23.273], [4.361, 4.909, 24.747], [0.758, 0.998, 21.011], [4.341, 7.245, 15.082], [6.226, 4.919, 20.694], [0.987, 8.92, 21.085], [0.658, 3.71, 21.078], [6.352, 7.025, 15.622], [2.432, 0.792, 15.497], [0.86, 4.908, 24.744], [9.61, 7.673, 22.978], [2.972, 1.69, 20.114], [7.863, 7.352, 24.798], [6.32, 9.023, 19.18], [7.86, 3.542, 23.27], [2.61, 7.67, 22.985], [7.879, 1.01, 20.888], [4.358, 8.79, 23.275], [0.98, 2.456, 19.476], [7.86, 10.16, 24.746], [0.858, 10.157, 24.741], [7.801, 6.231, 20.826], [2.61, 2.421, 22.983], [2.752, 7.0, 19.488], [0.518, 6.24, 17.589], [4.358, 7.35, 24.803], [4.295, 8.172, 19.028], [9.611, 2.424, 22.983], [2.551, 9.451, 19.02], [5.576, 1.14, 19.162], [0.99, 7.835, 19.298], [4.359, 3.541, 23.272], [8.061, 7.795, 19.64], [0.817, 8.653, 17.354], [5.764, 0.506, 17.04], [2.609, 6.201, 24.376], [6.109, 4.956, 22.789], [4.359, 2.101, 24.799], [4.361, 10.159, 24.748], [4.323, 2.806, 19.135], [7.858, 2.102, 24.796], [9.607, 10.201, 22.788], [7.973, 3.777, 13.867], [2.466, 10.389, 20.797], [9.61, 4.95, 22.787], [0.86, 2.099, 24.802], [9.994, 6.696, 19.954], [9.529, 4.881, 20.686], [9.531, 9.187, 19.297], [9.609, 6.204, 24.37], [7.048, 2.034, 16.378], [0.86, 8.787, 23.27], [2.612, 4.95, 22.792], [5.964, 4.243, 18.713], [7.824, 9.04, 21.204], [7.809, 8.267, 15.875], [6.069, 5.903, 17.581], [4.472, 6.889, 17.252], [4.349, 9.312, 20.967], [1.611, 1.091, 17.846], [5.576, 4.652, 16.239], [3.825, 3.889, 13.418], [2.529, 3.459, 18.277], [10.106, 4.543, 16.922], [0.478, 3.045, 16.427], [4.296, 2.017, 17.099], [7.722, 6.998, 17.71], [2.449, 7.989, 15.483], [5.397, 3.21, 14.141], [0.743, 7.21, 15.939], [9.508, 10.676, 20.549], [3.891, 5.698, 14.043], [2.448, 2.406, 16.46], [9.76, 1.404, 19.177], [10.039, 4.077, 18.79], [7.36, 9.028, 14.241], [5.548, 0.255, 15.065], [5.633, 6.57, 19.468], [4.837, 8.602, 13.772], [6.867, 3.529, 15.405], [9.632, 8.004, 15.388]]}, "run_times": ["melt and quench of 2 cells with the learned potential PET-MAD, 64 runs (172 atoms): 2,460 to 5,323 s each on 4 vCPUs (AMD EPYC, Intel Xeon).", "r²SCAN relaxation, 128 runs (172 atoms): 103 to 619 s each on 16 vCPUs (AMD EPYC, Intel Xeon).", "HSE06 single point, 4 runs (172 atoms): 422 to 573 s each on 16 vCPUs (AMD EPYC)."]}